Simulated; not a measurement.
{"material": "Al0.67Sc0.33N with La on 16.7% of the cation sites, as a (0001) film at -2% biaxial strain", "wanted": "its permittivity, stiffness and piezoelectric constants", "series": ["Wurtzites with 8 La on cation sites, in a cell of 48 formula units, as a film at -2% strain: the host changes", "Al0.67Sc0.33N with 8 X on cation sites, in a cell of 48 formula units, as a film at -2% strain: the element X changes", "Al0.67Sc0.33N with n La on cation sites, in a cell of 48 formula units, as a film at -2% strain: the number n changes", "Al0.67Sc0.33N with 8 La on cation sites, in a cell of 48 formula units, as a film: the strain changes"], "method": "Plane-wave PAW DFT in our DFT code, at 0 K, in a neutral periodic cell of 48 formula units, Al24Sc16La8N48, with a smooth cutoff centred at 570 eV (510 in HSE06). Structures were searched with the learned potential PET-MAD, and relaxed on the forces of r²SCAN+rVV10. The cations are in one fixed quasi-random arrangement. The film is a bulk cell with no surfaces, whose plane is held at this strain from the same composition's stress-free wurtzite phase (positive is tensile). Its height is free. Values in r²SCAN, PBEsol and LDA are each relaxed again in that functional, on its own lattice. Gaps are between the last filled and the first empty level on four k-points that include Γ, after a search for lower electronic states, and HSE06's are on the r²SCAN+rVV10 structures. Optical permittivities and Born charges are by perturbation theory, on k-points that our DFT code refines. The ions' harmonic response, the stiffness and the Berry phases are by finite differences on the k-point (¼, ¼, ¼).", "definitions": "Permittivities are relative and at fixed strain, stiffnesses are at fixed field, and piezoelectric constants are the proper ones. All are those of one domain, with no part from moving walls, hopping defects or a change of phase. Axis 3 is c, from a cation to the anion that it bonds along c, and the tensors are averaged about it. d33f = e33/C33 and e31f = e31 − e33·C13/C33 are a clamped film's, kt² = e33²/(e33² + ε₀·ε33·C33), and the sound speed is the longitudinal one at open circuit. Stiffnesses are the slopes of the stress in the strained state, and C13 is that of σ3. The effective polar frequency is that at which one vibration with all the Born charges' strength would give the ions' part of the permittivity. The shifts are means along axis 3, for a field or a strain along it, and linearity is tested only there. Coordinations are Hoppe's effective ones.", "known_errors": ["Mean errors of r²SCAN+rVV10 against measurements at room temperature, with marks that were set beforehand: undoped wurtzites' stiffness, 5% on 15 values (mark 10%); undoped wurtzites' piezoelectric constants, 17% on 6 values (mark 20%); undoped wurtzites' static permittivity, 8% on 5 values (mark 15%); AlScN's stiffness, 5% on 14 values (mark 10%) and 8% on 6 changes with doping (mark 50%); AlScN's piezoelectric constants e, 10% on 11 values (mark 20%) and 22% on 2 changes with doping (mark 50%); AlScN's piezoelectric constants d, 13% on 7 values (mark 30%); d33 in wurtzite alloys other than AlScN, 57% on 4 values (mark 30%), which misses; their gain in d33, 37% on 6 changes with doping (mark 50%); AlN alloys' coupling, 36% on 7 values (mark 30%) and 65% on 2 changes with doping (mark 50%), which misses; AlN alloys' sound speed, 6% on 5 values (mark 7%) and 20% on 3 changes with doping (mark 50%); AlN alloys' static permittivity, 19% on 8 values (mark 20%); wurtzites' optical permittivity, 12% on 11 values (mark 10%) and 37% on 5 changes with doping (mark 50%), which misses.", "For AlN and its alloys alone, the sizes were off by these amounts: static permittivity −35 to +15% (9 values); constants e −13 to +24% (14 values); constants d −22 to +28% (9 values); coupling −4 to +94% (7 values); stiffness −16 to +14% (19 values); optical permittivity −6 to −3% (3 values).", "Most alloys' measured values are films' or resonators', and laboratories differ by up to about half, so that error may not all be the method's. Strained films, GaN's piezoelectric constants and hosts other than AlN, GaN and ZnO weren't checked against measurements.", "Against denser k-meshes, in three alloys, the semilocal permittivities, stiffnesses and e33 moved by 0.2% at most, and the shears' e by under 2%.", "In 8 polar cells VASP, along our DFT code's patterns of shifts, differed on average by 12.6% in the ions' part of ε33, 1.2% in e33 and 0.3% in C33.", "In 12 nitride alloys, the standard deviation between two or three quasi-random arrangements was 0 to 8% in e33, 1 to 12% in d33f and 0 to 5% in ε33."], "phases": {"wurtzite": {"static_permittivity_33": {"r²SCAN+rVV10": 16.08, "r²SCAN": 16.12, "PBEsol": 17.5, "LDA": 16.81}, "static_permittivity_11": {"r²SCAN+rVV10": 13.71, "r²SCAN": 13.71, "PBEsol": 14.67, "LDA": 14.5}, "optical_permittivity_33": {"r²SCAN+rVV10": 5.97, "r²SCAN": 5.92, "PBEsol": 6.54, "LDA": 6.57}, "optical_permittivity_11": {"r²SCAN+rVV10": 5.86, "r²SCAN": 5.82, "PBEsol": 6.43, "LDA": 6.44}, "e33_C_per_m2": {"r²SCAN+rVV10": 1.65, "r²SCAN": 1.56, "PBEsol": 2.13, "LDA": 1.9}, "e31_C_per_m2": {"r²SCAN+rVV10": -0.82, "r²SCAN": -0.79, "PBEsol": -0.63, "LDA": -0.84}, "e15_C_per_m2": {"r²SCAN+rVV10": -0.68, "r²SCAN": -0.66, "PBEsol": -0.89, "LDA": -0.71}, "d33f_pm_per_V": {"r²SCAN+rVV10": 7.46, "r²SCAN": 6.99, "PBEsol": 10.99, "LDA": 9.22}, "e31f_C_per_m2": {"r²SCAN+rVV10": -1.69, "r²SCAN": -1.61, "PBEsol": -1.88, "LDA": -1.96}, "thickness_coupling_kt2_percent": {"r²SCAN+rVV10": 7.9, "r²SCAN": 7.1, "PBEsol": 13.1, "LDA": 10.6}, "C33_GPa": {"r²SCAN+rVV10": 221, "r²SCAN": 223, "PBEsol": 194, "LDA": 207}, "C11_GPa": {"r²SCAN+rVV10": 210, "r²SCAN": 213, "PBEsol": 191, "LDA": 205}, "C12_GPa": {"r²SCAN+rVV10": 130, "r²SCAN": 129, "PBEsol": 134, "LDA": 134}, "C13_GPa": {"r²SCAN+rVV10": 117, "r²SCAN": 117, "PBEsol": 113, "LDA": 120}, "C44_GPa": {"r²SCAN+rVV10": 60, "r²SCAN": 60, "PBEsol": 46, "LDA": 58}, "sound_speed_along_c_km_per_s": {"r²SCAN+rVV10": 7.51, "r²SCAN": 7.53, "PBEsol": 7.24, "LDA": 7.26}, "gap_eV": {"r²SCAN+rVV10": 2.53, "r²SCAN": 2.55, "PBEsol": 2.13, "LDA": 2.15, "HSE06": 3.31}, "lattice_constants_A": {"r²SCAN+rVV10": [3.348, 5.276], "r²SCAN": [3.354, 5.29], "PBEsol": [3.351, 5.267], "LDA": [3.324, 5.206]}, "what_explains_them_in_r²SCAN+rVV10": {"c_over_a": 1.576, "mean_u": 0.3899, "least_and_most_buckling_of_a_column_A": [0.26, 0.8], "volume_per_cation_site_A3": 25.62, "density_g_per_cm3": 4.255, "by_element": {"Al": {"coordination": 3.9, "bond_A": 1.911, "bader_charge_e": 2.48, "born_charge_11_33_e": [2.67, 2.7], "shift_against_N_pm_per_MV_per_cm": 0.3, "shift_against_N_pm_per_percent_of_strain": 0.6}, "Sc": {"coordination": 4.0, "bond_A": 2.098, "bader_charge_e": 1.87, "born_charge_11_33_e": [3.11, 3.36], "shift_against_N_pm_per_MV_per_cm": 0.54, "shift_against_N_pm_per_percent_of_strain": 1.86}, "La": {"coordination": 4.1, "bond_A": 2.367, "bader_charge_e": 1.8, "born_charge_11_33_e": [3.92, 3.98], "shift_against_N_pm_per_MV_per_cm": 0.61, "shift_against_N_pm_per_percent_of_strain": 1.62}, "N": {"coordination": 3.4, "bond_A": 1.977, "bader_charge_e": -2.16, "born_charge_11_33_e": [-3.03, -3.13]}}, "mean_stress_in_the_plane_GPa": -4.2, "effective_polar_frequency_11_33_per_cm": [466, 425], "ions'_part_of_the_permittivity_33": {"linear": 10.12, "between fields of ±1 MV/cm": 10.09}, "with_the_ions_clamped": {"e33_C_per_m2": -0.7, "C33_GPa": 344}, "ions'_part_of_e33_C_per_m2": {"linear": 2.34, "between strains of ±0.5%": 2.35}}}}, "changes": {"from": "Al0.67Sc0.33N with La on 16.7% of the cation sites, as a (0001) film at 0% biaxial strain", "the wurtzite phase's static permittivity along c": {"r²SCAN+rVV10": -0.65, "r²SCAN": -0.72, "PBEsol": -0.32, "LDA": -0.69, "methods_agree_on_the_sign": "yes"}, "the wurtzite phase's e33, in C/m²": {"r²SCAN+rVV10": -0.44, "r²SCAN": -0.46, "PBEsol": -0.13, "LDA": -0.46, "methods_agree_on_the_sign": "yes"}, "the wurtzite phase's d33 with its plane clamped, in pm/V": {"r²SCAN+rVV10": -3.1, "r²SCAN": -3.12, "PBEsol": -1.62, "LDA": -3.47, "methods_agree_on_the_sign": "yes"}, "the wurtzite phase's thickness coupling kt², in %": {"r²SCAN+rVV10": -5.1, "r²SCAN": -4.9, "PBEsol": -2.2, "LDA": -5.6, "methods_agree_on_the_sign": "yes"}, "the wurtzite phase's C33, in GPa": {"r²SCAN+rVV10": 23, "r²SCAN": 23, "PBEsol": 15, "LDA": 21, "methods_agree_on_the_sign": "yes"}}, "r²SCAN+rVV10_structure_of_the_wurtzite_phase": {"cell_A": [[10.045, 0.0, 0.0], [0.0, 11.599, 0.0], [0.0, 0.0, 10.553]], "fractional_positions": {"Al": "0.0038 0.0071 0.0041; 0.1684 0.2368 0.0182; 0.9918 0.1512 0.2425; 0.9930 0.9984 0.4929; 0.9978 0.1435 0.7498; 0.1661 0.9323 0.2480; 0.0215 0.5103 0.5142; 0.9995 0.6761 0.7735; 0.1572 0.9237 0.7567; 0.3476 0.1638 0.2500; 0.5008 0.4045 0.2707; 0.5141 0.2491 0.4890; 0.3570 0.5036 0.0109; 0.4936 0.7542 0.0143; 0.4999 0.9295 0.2501; 0.4782 0.7603 0.4945; 0.4955 0.9143 0.7570; 0.8491 0.2364 0.9973; 0.6710 0.1761 0.2403; 0.8421 0.2345 0.4994; 0.6731 0.1533 0.7564; 0.8319 0.9304 0.2470; 0.6341 0.5035 0.4591; 0.8384 0.9215 0.7726", "Sc": "0.1835 0.4166 0.2209; 0.0095 0.4900 0.0034; 0.1746 0.7596 0.9830; 0.1443 0.7691 0.5211; 0.3287 0.9966 0.0029; 0.4914 0.2538 0.9868; 0.3322 0.9940 0.4882; 0.3333 0.1524 0.7421; 0.5057 0.4063 0.7052; 0.3377 0.6885 0.2488; 0.3381 0.5248 0.4805; 0.3298 0.6800 0.7416; 0.6652 0.0047 0.9907; 0.8530 0.3883 0.2887; 0.8321 0.7620 0.9937; 0.6502 0.6775 0.2318", "La": "0.1581 0.2555 0.4725; 0.1896 0.4100 0.7733; 0.0023 0.6768 0.2518; 0.6674 0.0212 0.5007; 0.8418 0.3994 0.7171; 0.6772 0.4624 0.0415; 0.7948 0.7471 0.5263; 0.6337 0.6490 0.7789", "N": "0.0012 0.9991 0.1842; 0.1680 0.2279 0.2051; 0.9706 0.1447 0.4208; 0.1681 0.4535 0.4212; 0.9955 0.9879 0.6855; 0.1515 0.2212 0.6940; 0.0087 0.1636 0.9411; 0.1967 0.4054 0.0052; 0.9925 0.4821 0.1914; 0.1845 0.7837 0.1763; 0.9904 0.6625 0.4724; 0.1491 0.9317 0.4288; 0.0224 0.5296 0.6993; 0.1503 0.7643 0.7260; 0.0039 0.6644 0.9581; 0.1527 0.9336 0.9341; 0.3361 0.0079 0.2039; 0.5027 0.2563 0.1890; 0.3720 0.1608 0.4292; 0.4855 0.4022 0.4484; 0.3286 0.9823 0.6970; 0.5217 0.2250 0.6727; 0.3213 0.1669 0.9422; 0.4852 0.4207 0.9107; 0.3770 0.5077 0.1927; 0.4919 0.7813 0.1857; 0.3129 0.7004 0.4493; 0.4960 0.9065 0.4261; 0.3507 0.5171 0.6732; 0.4937 0.7734 0.6724; 0.3528 0.6591 0.9451; 0.4929 0.9002 0.9361; 0.6622 0.0137 0.2051; 0.8380 0.2315 0.1765; 0.6798 0.2117 0.4153; 0.9013 0.3873 0.4818; 0.6645 0.9901 0.7369; 0.8329 0.1953 0.6743; 0.6771 0.1805 0.9346; 0.8605 0.3893 0.9412; 0.6740 0.4780 0.2728; 0.8132 0.7780 0.1937; 0.6040 0.6591 0.4288; 0.8491 0.9179 0.4257; 0.6630 0.4978 0.6360; 0.8359 0.7578 0.7603; 0.6529 0.6624 0.0076; 0.8471 0.9390 0.9489"}}, "run_times": ["one phase's search with PET-MAD, and its r²SCAN+rVV10 relaxations in our DFT code, 2 runs (96 atoms): 278 to 316 s each on 8 vCPUs (AMD EPYC).", "one phase's r²SCAN+rVV10 relaxations in our DFT code as a clamped film, with starts and steps from PET-MAD (96 atoms): 697 s on 8 vCPUs (Intel Xeon).", "r²SCAN+rVV10 relaxations and responses to fields and strains, for 1 phase, in our DFT code (96 atoms): 1,312 s on 16 vCPUs (Intel Xeon).", "the phases relaxed again in r²SCAN, in our DFT code, with steps from PET-MAD (96 atoms): 380 s on 8 vCPUs (Intel Xeon).", "r²SCAN relaxations and responses to fields and strains, for 1 phase, in our DFT code (96 atoms): 698 s on 16 vCPUs (Intel Xeon).", "the phases relaxed again in PBEsol, in our DFT code, with steps from PET-MAD (96 atoms): 364 s on 8 vCPUs (Intel Xeon).", "PBEsol relaxations and responses to fields and strains, for 1 phase, in our DFT code (96 atoms): 519 s on 16 vCPUs (Intel Xeon).", "the phases relaxed again in LDA, in our DFT code, with steps from PET-MAD (96 atoms): 200 s on 8 vCPUs (Intel Xeon).", "LDA relaxations and responses to fields and strains, for 1 phase, in our DFT code (96 atoms): 850 s on 16 vCPUs (Intel Xeon).", "HSE06 single points in our DFT code, with a search for lower electronic states (96 atoms): 315 s on 16 vCPUs (AMD EPYC 9755)."]}